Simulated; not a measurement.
{"material": "amorphous Si₈₆Al₉P₅ oxide", "family": "silicate glasses and oxynitrides", "design": {"base": "Si", "second": "Al", "second_percent": 9, "third": "P", "third_percent": 5, "fourth": null, "fourth_percent": 0, "nitrogen": 0}, "nominal_atomic_percent": {"Al": 3.02, "O": 66.44, "P": 1.68, "Si": 28.86}, "method": "One cell of this glass, which learned potentials quenched from the melt and DFT then relaxed. One cell's values scatter about the glass's. Springs kept the hot anions from pairing. So fast a quench leaves more disorder than a real glass has, and the composition may really crystallise or unmix. VASP then calculated the cells in r²SCAN+rVV10 at one k-point, without spin. A cell counts as relaxed if no force is over 0.15 eV/Å. A learned potential proposes how the ions follow a strain or a field, and directions in which it slides are pinned. That can leave one cell's modulus a fifth too high. The moduli are Voigt's averages, an upper bound. Neighbours are counted within 1.32 times the cation's usual distance to its three nearest anions, and their means are over the cations. The mean bond length averages each kind of bond's median. The formation energy is from the elements' crystals and molecules, whose runs had their own cutoff and k-meshes, with no correction. The electrons' responses are plain r²SCAN's. The spectrum is of independent electrons on a finer mesh, with the empty bands raised by HSE06's shift. Tauc's line is fitted where α is 30,000 to 200,000 per cm, and no gap is given where it ends well below the cells' lowest transitions. The index is at 633 nm, from ε∞ in a finite field, with that spectrum's dispersion.", "check_against_measurements": {"summary": "Against measurements on dense films and bulk glasses of oxides and oxynitrides, this method's mean error, and its root-mean-square error in a change, were: density 1% low and 5% (45 cases); Young's modulus 18% low and 21% (29 cases); index 1% high and 3% (34 cases); dielectric constant κ 3% low and 37% (76 cases); Tauc gap 13% low and 23% (31 cases, and 1 with no value). Over amorphous materials of all sorts, they were 1% high and 2% for 50 bond lengths, and 1% high and 13% for 53 coordination numbers. No formation energy or thermal conductivity was compared.", "properties": {"density": {"bar": "met", "least_change_taken_as_resolved": "12%"}, "Young's modulus": {"bar": "missed, with an error in a change of 21% (23% among films), against a bar of 11% and 64% for predicting no change", "least_change_taken_as_resolved": "26%"}, "refractive index": {"bar": "missed, with an error in a change of 4.1% among films, against a bar of 3.5% and 19% for predicting no change", "least_change_taken_as_resolved": "7%"}, "dielectric constant κ": {"bar": "missed, with an error in a change of 37% (45% among films), against a bar of 15% and 90% for predicting no change", "least_change_taken_as_resolved": "57%"}, "Tauc gap": {"bar": "missed, with an error in a change of 23%, against a bar of 9% and 39% for predicting no change", "least_change_taken_as_resolved": "26%"}, "mean bond length": {"bar": "missed, with an error in a change of 2.7% among films, against a bar of 2% and 22% for predicting no change", "least_change_taken_as_resolved": "4%"}, "mean coordination number": {"bar": "missed, with an error in a change of 13% (15% among films), against a bar of 10% and 69% for predicting no change", "least_change_taken_as_resolved": "17%"}}}, "atoms_in_the_cell": {"Al": 2, "O": 66, "P": 2, "Si": 29}, "density_g_per_cm3": 2.16, "youngs_modulus_gpa": 59.665, "mean_coordination": 4.0, "mean_bond_length_angstrom": 1.621, "formation_energy_ev_per_atom": -2.949, "bulk_modulus_gpa": 36.936, "shear_modulus_gpa": 24.239, "failures": [], "structure_from_the_learned_potential": {"cubic_cell_side_angstrom": 11.531, "positions_angstrom": {"Al": [[7.811, 1.303, 1.288], [3.23, 0.397, 7.095]], "O": [[10.276, 4.826, 4.588], [0.655, 4.565, 6.356], [0.714, 10.221, 9.384], [7.96, 4.37, 3.41], [6.608, 9.841, 4.107], [2.29, 8.622, 5.419], [9.214, 4.024, 11.27], [0.958, 1.241, 9.808], [9.419, 7.974, 7.653], [8.958, 8.964, 2.945], [0.741, 3.787, 8.987], [0.888, 7.988, 10.813], [8.454, 0.226, 4.232], [7.006, 4.842, 0.992], [7.726, 7.641, 1.033], [1.553, 0.226, 7.381], [6.938, 7.319, 3.49], [0.946, 1.47, 3.322], [9.158, 10.089, 6.152], [5.354, 8.27, 9.356], [4.502, 1.24, 10.96], [3.513, 0.731, 3.451], [3.008, 5.655, 2.134], [10.599, 0.478, 8.286], [3.806, 6.536, 8.304], [2.861, 8.668, 9.376], [7.287, 9.632, 7.978], [7.201, 11.392, 2.031], [10.903, 0.332, 5.184], [7.784, 6.104, 10.396], [11.041, 8.918, 1.3], [0.565, 6.503, 1.385], [4.232, 3.534, 0.903], [6.956, 3.623, 10.095], [2.573, 3.054, 10.58], [8.621, 2.072, 9.059], [2.561, 1.522, 1.189], [1.485, 10.574, 3.986], [10.614, 5.652, 8.154], [4.873, 8.189, 4.947], [1.095, 5.84, 3.956], [3.875, 1.573, 5.987], [10.341, 3.071, 7.456], [10.341, 4.069, 2.097], [5.913, 0.696, 4.376], [0.508, 7.906, 8.205], [2.892, 3.273, 3.148], [0.053, 3.042, 11.496], [5.979, 10.692, 10.05], [7.402, 1.328, 11.086], [2.11, 8.037, 2.902], [9.969, 7.224, 11.216], [8.79, 1.142, 6.602], [11.362, 8.668, 3.937], [9.487, 1.781, 1.159], [3.941, 10.711, 5.644], [5.31, 4.52, 2.992], [4.033, 0.132, 8.569], [10.74, 10.974, 2.777], [4.133, 8.899, 7.341], [6.795, 2.473, 2.051], [7.398, 8.09, 5.929], [6.179, 1.559, 8.963], [9.363, 6.431, 2.704], [7.82, 8.724, 10.276], [11.182, 6.912, 5.94]], "P": [[4.018, 7.943, 8.591], [7.305, 2.139, 9.834]], "Si": [[0.248, 0.108, 3.83], [0.617, 0.145, 8.68], [8.226, 7.564, 2.549], [11.381, 4.272, 7.746], [3.858, 4.282, 2.308], [6.461, 8.346, 4.636], [7.752, 4.669, 11.116], [8.359, 7.449, 11.099], [7.035, 11.309, 3.608], [6.604, 9.345, 9.42], [1.028, 2.795, 10.228], [3.505, 2.311, 0.126], [1.216, 8.695, 9.418], [9.476, 4.881, 3.192], [10.497, 9.379, 2.737], [11.369, 7.607, 0.429], [10.801, 7.133, 7.5], [5.105, 0.474, 9.669], [4.377, 0.634, 4.793], [10.172, 3.162, 0.759], [9.643, 1.691, 7.836], [0.076, 5.535, 5.174], [6.74, 4.012, 2.389], [3.803, 9.053, 5.774], [2.454, 1.755, 2.789], [9.337, 0.047, 5.542], [1.69, 6.482, 2.578], [1.431, 8.951, 4.069], [8.335, 8.946, 6.937]]}}, "structure_relaxed_by_dft": {"cubic_cell_side_angstrom": 11.516, "positions_angstrom": {"Al": [[7.813, 1.286, 1.275], [3.219, 0.376, 7.077]], "O": [[10.278, 4.832, 4.598], [0.684, 4.586, 6.366], [0.683, 10.225, 9.386], [7.969, 4.345, 3.418], [6.579, 9.817, 4.082], [2.271, 8.596, 5.43], [9.199, 4.005, 11.271], [0.965, 1.274, 9.758], [9.388, 7.974, 7.64], [8.936, 8.945, 2.967], [0.732, 3.842, 9.008], [0.907, 7.996, 10.813], [8.434, 0.222, 4.21], [7.004, 4.85, 1.011], [7.743, 7.64, 1.017], [1.543, 0.193, 7.36], [6.923, 7.288, 3.463], [0.941, 1.472, 3.313], [9.13, 10.09, 6.145], [5.329, 8.263, 9.362], [4.509, 1.25, 10.944], [3.495, 0.707, 3.441], [3.023, 5.652, 2.142], [10.566, 0.488, 8.275], [3.754, 6.519, 8.372], [2.849, 8.708, 9.334], [7.246, 9.617, 7.954], [7.194, 11.36, 2.005], [10.878, 0.343, 5.179], [7.779, 6.084, 10.374], [11.001, 8.885, 1.305], [0.581, 6.489, 1.382], [4.242, 3.532, 0.916], [6.926, 3.604, 10.113], [2.587, 3.068, 10.562], [8.6, 2.118, 9.025], [2.559, 1.532, 1.183], [1.475, 10.563, 4.0], [10.574, 5.657, 8.133], [4.85, 8.154, 4.91], [1.109, 5.85, 3.96], [3.858, 1.553, 5.972], [10.359, 3.069, 7.437], [10.35, 4.055, 2.109], [5.899, 0.683, 4.357], [0.49, 7.909, 8.209], [2.9, 3.263, 3.155], [0.069, 3.042, 11.493], [5.972, 10.677, 10.044], [7.43, 1.313, 11.056], [2.114, 8.042, 2.901], [9.974, 7.2, 11.177], [8.763, 1.163, 6.58], [11.342, 8.655, 3.939], [9.488, 1.766, 1.169], [3.937, 10.671, 5.641], [5.319, 4.503, 3.015], [4.029, 0.125, 8.549], [10.725, 10.957, 2.772], [4.156, 8.83, 7.319], [6.8, 2.462, 2.034], [7.382, 8.078, 5.898], [6.179, 1.549, 8.95], [9.36, 6.411, 2.689], [7.817, 8.706, 10.243], [11.176, 6.926, 5.935]], "P": [[3.998, 7.93, 8.6], [7.301, 2.135, 9.82]], "Si": [[0.239, 0.114, 3.83], [0.601, 0.154, 8.661], [8.221, 7.545, 2.538], [11.372, 4.289, 7.744], [3.87, 4.277, 2.323], [6.439, 8.32, 4.605], [7.739, 4.657, 11.114], [8.364, 7.432, 11.065], [7.018, 11.281, 3.583], [6.588, 9.328, 9.407], [1.038, 2.818, 10.216], [3.512, 2.321, 0.124], [1.206, 8.706, 9.413], [9.482, 4.868, 3.2], [10.472, 9.362, 2.741], [11.362, 7.589, 0.424], [10.774, 7.142, 7.492], [5.096, 0.47, 9.653], [4.366, 0.613, 4.781], [10.173, 3.149, 0.77], [9.622, 1.708, 7.813], [0.094, 5.546, 5.18], [6.746, 3.999, 2.397], [3.795, 9.012, 5.763], [2.451, 1.75, 2.784], [9.309, 0.059, 5.527], [1.702, 6.482, 2.577], [1.424, 8.941, 4.076], [8.305, 8.939, 6.915]]}}, "run_times": ["melt and quench on the learned potential PET-MAD-S 1.6 (with VASP's single points, to correct its pressure), 6 runs (98 to 101 atoms): 2,520 to 8,027 s each on 4 vCPUs (AMD EPYC, Intel Xeon).", "r²SCAN+rVV10 relaxation in VASP, 6 runs (98 to 101 atoms): 279 to 580 s each on 16 vCPUs (AMD EPYC, Intel Xeon).", "r²SCAN response to a field in VASP, 4 runs (98 to 101 atoms): 1,241 to 2,748 s each on 16 vCPUs (AMD EPYC).", "r²SCAN response to a field in VASP (again, by damped steps, as the Born charges had missed their sum rule), 3 runs (98 to 101 atoms): 1,092 to 2,382 s each on 16 vCPUs (AMD EPYC, Intel Xeon).", "r²SCAN+rVV10 force constants in VASP, 4 runs (98 to 101 atoms): 527 to 631 s each on 16 vCPUs (AMD EPYC, Intel Xeon).", "r²SCAN+rVV10 elastic constants in VASP, 6 runs (98 to 101 atoms): 435 to 1,315 s each on 16 vCPUs (AMD EPYC, Intel Xeon).", "HSE06 levels in VASP, 4 runs (98 to 101 atoms): 152 to 173 s each on 16 vCPUs (AMD EPYC, Intel Xeon).", "r²SCAN optical spectrum in VASP, 4 runs (98 to 101 atoms): 356 to 642 s each on 16 vCPUs (AMD EPYC)."]}